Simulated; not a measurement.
{"formula": "Cs2ThF6", "space_group": "Immm", "property": "band gap", "method": {"name": "HSE06, without phonons or spin–orbit coupling, but for the values that name the coupling", "program": "dft"}, "notes": ["The change that spin–orbit coupling makes to the gap is from HSE06 made self-consistent with it.", "Coordinates of k are in the reciprocal axes of the conventional cell."], "values": {"band_gap_eV": 8.53, "gap_type": "indirect", "valence_top_at": "zone-boundary point k = (0.5, 0, 0.5)", "conduction_bottom_at": "Γ", "least_direct_gap_eV": 8.69, "least_direct_gap_at": "Γ", "band_gap_with_spin_orbit_eV": 8.34, "least_direct_gap_with_spin_orbit_eV": 8.54}, "structure": {"cell": {"a": 4.213, "b": 6.904, "c": 13.475}, "sites": [["Cs", "4i", 0, 0, 0.3332], ["Th", "2a", 0, 0, 0], ["F", "4h", 0, 0.3194, 0.5], ["F", "8l", 0, 0.2028, 0.1324]], "relaxed_in": "r²SCAN", "starting_structure": "a calculated one, made by putting other elements into a structure from the Materials Project or the Crystallography Open Database and relaxing it with the learned potential PET-OMat"}, "ground_state": {"method": "r²SCAN", "program": "dft", "energy_above_hull_meV_per_atom": 18, "band_gap_eV": 7.28, "band_gap_with_spin_orbit_eV": 7.16, "magnetic_order": "none"}, "notes_on_the_results": {"notes": ["The remaining notes are on the crystal's structure and ground state.", "The crystal lies 18 meV per atom above another structure of this formula, one built by analogy with a form of Rb₂ThF₆, in space group P-62m."], "on_the_method": {"known_error": "In our tests on 19 halides to which it gave over 6 eV, HSE06 was 2 eV narrower than the measured gap on average."}}, "run_times": {"this_property": ["HSE06 single point with band energies, 2 runs (9 atoms): 10 s (32 k-points, bands at 1 k-point) and 14 s (36 k-points, bands at 4 k-points) on 16 vCPUs.", "HSE06+SOC single point with band energies (9 atoms, 32 k-points, bands at 1 k-point): 42 s on 16 vCPUs (AMD EPYC).", "Together these used 18 vCPU-minutes."]}}